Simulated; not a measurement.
{"molecule": "SnMe3(vinyl)", "what": "The cross section and rate for the ionisation of trimethyl(vinyl)tin by electrons, with its polarisability, in the gas", "formula": "C5H12Sn", "ligands": {"Me": "methyl", "vinyl": "vinyl"}, "about": "Each species is calculated as one molecule in vacuum, in its lowest form found. Molecules are chosen to fill series, and some have never been made.", "series": ["The ions of MMe3(vinyl), in the gas", "The ions of SnMe3X, in the gas", "The ions of SnMeₙ(vinyl), in the gas", "The ions of SnMe₄₋ₙ(vinyl)ₙ, in the gas"], "method": {"structure": "The lowest form found of the neutral, a singlet, from starts that the learned potential OrbMol-v2 proposed. It was relaxed in ωB97X-D3(BJ), in PySCF.", "cross_section": "The binary-encounter-Bethe (BEB) model of Kim and Rudd (Phys. Rev. A 50, 3954), a formula with no fitted constant, on the binding and kinetic energies of Hartree–Fock orbitals from PySCF 2.15.1. Those are in def2-TZVP. The level with the largest share (88%) of the orbital that ωB97X-D3(BJ)'s ion lacks is moved to ωB97M-V's vertical ionisation energy, as is any that lies above that, and the others keep Hartree–Fock's energies, which are often too deep. The rates depend strongly on those levels, so they're rougher than the peak. It's the total over all the ions that a collision gives, but leaves out excitation followed by autoionisation. Orbitals of like energies are listed together. Atoms beyond Ne have that basis uncontracted, and SBKJC core potentials, after Huo and Kim (Chem. Phys. Lett. 319, 576). Ionisation from those cores is left out.", "on_G₀W₀'s_levels": "The same sum, on ωB97X-D3(BJ)'s orbitals in that basis, with their binding energies from PySCF's G₀W₀ (density-fitted, by analytic continuation), and with no level moved. Each estimates a band of the photoelectron spectrum, without spin–orbit coupling, though beyond about 20 eV a real band often breaks up into satellites. Levels that DFT puts deeper than 40 eV only keep DFT's energies, and are marked so. A level's make-up is Löwdin's, in the free atoms' orbitals.", "dipole_and_polarisability": "ωB97M-V without its VV10 term, in PySCF, with all electrons in x2c-TZVPPall and diffuse functions. The polarisability is the electronic part alone, from the dipole in small static fields."}, "checks_against_measurements": ["On 13 measured peak cross sections of main-group molecules (etchants, CO2 and halides of Si, Ga, Ge and Sn), BEB on Hartree–Fock's levels is off by a mean of 1.54 Å² (20.6%), and it misses the limits that were set beforehand (20% in values, 50% in their differences, and 85% of those with the right sign). Its mean signed error is -9.8%, and its largest is 3.71 Å². Its differences between related molecules are 38% off, and 10 of the 11 that are clearly not zero have the right sign. On those 13, BEB on G₀W₀'s levels is off by 22.7%, and misses the limits too. On 7 more (alcohols, oxides of nitrogen and C2H2), which are too few to judge, the two are off by 12.5% and 20.6%, or 16.1% and 19.5% with a rough value for SiMe4.", "The rates, and the cross sections away from the peak, aren't checked.", "On 240 measured photoelectron bands up to 20 eV, of 50 small closed-shell molecules with no metal (matched in order), G₀W₀ is off by a mean of 0.24 eV (1.6%) and at most 1.0 eV, which passes the limit of 3% that was set beforehand. On 58 measured first bands of closed shells, many with heavy atoms, G₀W₀ is off by a mean of 0.15 eV (1.3%) and at most 0.5 eV, which passes the limit of 3% that was set beforehand. Radicals' aren't checked.", "On 16 measured polarisabilities (of hydrides, halides, three metallocenes and OsO4), ωB97M-V is off by a mean of 0.31 Å³ (3.6%), which passes the limit of 6% that was set beforehand, as do its trends. It had no case like this one, so this counts as unchecked."], "vertical_ionisation_energy_eV": {"ωB97M-V": 9.44, "PBE0-D3(BJ)": 9.05, "r²SCAN-D4": 8.85, "B2GP-PLYP-D3(BJ)": 9.47, "CCSD(T)": 9.52}, "Hartree–Fock_orbitals_[binding_eV,kinetic_eV,electrons]": [[9.9, 26.7, 2, "moved to the ionisation energy"], [10.7, 27.0, 4], [11.0, 24.4, 2], [14.6, 26.3, 8], [15.0, 24.3, 6], [16.0, 27.4, 2], [17.2, 22.1, 2], [20.8, 32.4, 2], [24.8, 32.6, 4], [25.5, 30.0, 2], [27.7, 39.8, 2], [305.2, 436.0, 10]], "BEB_cross_section_Å²": {"10 eV": 0.0928, "12 eV": 0.886, "15 eV": 2.54, "20 eV": 6.72, "30 eV": 12.5, "50 eV": 16.9, "70 eV": 17.7, "100 eV": 16.9, "200 eV": 13.1, "500 eV": 7.5, "1000 eV": 4.5}, "its_peak": {"eV": 69, "Å²": 17.7}, "BEB_rate_coefficient_for_Maxwellian_electrons_m³_per_s": {"kT = 2 eV": {"value": 4.6e-16, "with_the_methods'_highest_and_lowest_ionisation_energies": [4.5e-16, 5.5e-16]}, "kT = 3 eV": {"value": 3.7e-15, "with_the_methods'_highest_and_lowest_ionisation_energies": [3.7e-15, 4.1e-15]}, "kT = 5 eV": {"value": 2.4e-14, "with_the_methods'_highest_and_lowest_ionisation_energies": [2.4e-14, 2.6e-14]}, "kT = 10 eV": {"value": 1.3e-13, "with_the_methods'_highest_and_lowest_ionisation_energies": [1.2e-13, 1.3e-13]}}, "on_G₀W₀'s_levels": {"G₀W₀_levels_[binding_eV,kinetic_eV,electrons,make-up]": [[9.7, 28.4, 2, "88% C 2p"], [10.1, 27.8, 4, "68% C 2p"], [10.6, 25.5, 2, "81% C 2p"], [13.6, 28.0, 4, "59% C 2p, 37% H 1s"], [14.0, 25.5, 8, "59% C 2p, 37% H 1s"], [14.3, 25.3, 2, "61% C 2p, 31% H 1s"], [14.8, 27.0, 2, "65% C 2p, 20% H 1s"], [15.8, 21.4, 2, "64% C 2p"], [18.7, 33.0, 2, "32% C 2s, 30% C 2p"], [21.8, 33.5, 4, "52% C 2s, 39% H 1s"], [22.3, 30.4, 2, "51% C 2s, 36% H 1s"], [23.8, 40.1, 2, "65% C 2s"], [279.2, 435.5, 10, "99% C 1s", "DFT's"]], "BEB_cross_section_Å²": {"10 eV": 0.0449, "12 eV": 1.07, "15 eV": 3.2, "20 eV": 7.91, "30 eV": 14.3, "50 eV": 18.9, "70 eV": 19.5, "100 eV": 18.5, "200 eV": 14.2, "500 eV": 8.11, "1000 eV": 4.86}, "its_peak": {"eV": 67, "Å²": 19.5}, "BEB_rate_coefficient_for_Maxwellian_electrons_m³_per_s": {"kT = 2 eV": 5.5e-16, "kT = 3 eV": 4.4e-15, "kT = 5 eV": 2.8e-14, "kT = 10 eV": 1.4e-13}, "agreement": "Its first level, at 9.70 eV, is 3% above ωB97M-V's vertical ionisation energy without its spin–orbit shift. Its peak is 10% above that on Hartree–Fock's levels, and its rate at kT = 3 eV is 19% above theirs."}, "in_ωB97M-V": {"dipole_moment_D": 0.22, "mean_polarisability_Å³": 15.5}, "atoms_in_ωB97X-D3(BJ)_Å": "Sn 0.000 0.000 0.000; C -1.719 0.616 -1.106; H -2.615 0.078 -0.761; H -1.583 0.409 -2.178; H -1.892 1.695 -0.978; C 1.707 1.131 -0.598; H 1.911 0.978 -1.668; H 2.597 0.822 -0.030; H 1.541 2.205 -0.428; C 0.341 -2.082 -0.325; H 1.244 -2.412 0.211; H -0.512 -2.676 0.035; H 0.477 -2.288 -1.397; C 0.486 1.168 2.778; C -0.312 0.361 2.070; H 0.331 1.358 3.848; H 1.341 1.684 2.322; H -1.147 -0.123 2.594", "run_times": ["ωB97X-D3(BJ) relaxations of a neutral species, with its vibrations, and its single points in four functionals and with spin–orbit coupling, and its ions at that structure, its Hartree–Fock orbitals and its dipole in small fields, in PySCF (18 atoms): 701 s on 8 vCPUs (AMD EPYC).", "ωB97X-D3(BJ) single points of a neutral and its cation, with the neutral's Hartree–Fock orbitals and G0W0 levels, in PySCF (18 atoms): 77 s on 8 vCPUs (AMD EPYC)."]}